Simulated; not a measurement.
{"formula": "Ta4GaGeC2", "space_group": "P-6m2", "property": "electric field gradients and quadrupole couplings", "method": {"name": "r²SCAN", "program": "dft", "known_error": "In our tests on 74 crystals, 83 quadrupole couplings of various elements lay typically 10% from the measured ones, and within 25% four times in five, though small ones can be far off."}, "notes": ["The gradients are for atoms at rest. Vzz is the tensor's principal value of largest size. A coupling is the size of eQVzz/h, for the isotope's tabulated quadrupole moment Q (Stone, IAEA, INDC(NDS)-0833, 2021). A site's number counts its element's sites in the structure's order.", "Spin–orbit coupling is left out, which can move the gradients at and beside Ta. In our tests it moved some heavy elements' by next to nothing, and Bi's in Bi₂Se₃ by over half."], "caution": "Some of these results are doubtful; see the notes after them.", "structure": {"cell": {"a": 3.187, "c": 12.879}, "sites": [["Ta", "2g", 0, 0, 0.3476], ["Ta", "2h", "1/3", "2/3", 0.1634], ["Ga", "1a", 0, 0, 0], ["Ge", "1d", "1/3", "2/3", 0.5], ["C", "2i", "2/3", "1/3", 0.255]], "relaxed_in": "r²SCAN", "starting_structure": "a calculated one from the Open Quantum Materials Database"}, "values": {"sites": {"Ta1": {"Vzz_1e21_V_per_m2": 2.11, "asymmetry": 0.0, "isotope": "181Ta", "quadrupole_coupling_size_MHz": 162, "highest_NQR_line_MHz": 34.7}, "Ta2": {"Vzz_1e21_V_per_m2": 4.66, "asymmetry": 0.0, "isotope": "181Ta", "quadrupole_coupling_size_MHz": 357, "highest_NQR_line_MHz": 76.6}, "Ga": {"Vzz_1e21_V_per_m2": -12.8, "asymmetry": 0.0, "Vzz_axis": "along c", "isotope": "69Ga", "quadrupole_coupling_size_MHz": 53.1, "highest_NQR_line_MHz": 26.5}, "Ge": {"Vzz_1e21_V_per_m2": -11.6, "asymmetry": 0.0, "isotope": "73Ge", "quadrupole_coupling_size_MHz": 55.0, "highest_NQR_line_MHz": 9.17}, "C": {"Vzz_1e21_V_per_m2": 0.01}}}, "ground_state": {"method": "r²SCAN", "program": "dft", "energy_above_hull_meV_per_atom": 23, "magnetic_order": "none"}, "notes_on_the_results": {"notes": ["By Löwdin's projections, Ga's p orbital along the axis of Vzz holds 1.01 electrons, and the two across it 0.67 each on average. These counts move charge from anions to cations, so they compare only between sites with like neighbours, and to about 0.03 electron. In our tests such counts followed large changes of a gradient, but not always those of about 10%.", "At Ta1, Ta2, Ge and C, a coarser mesh of k-points may change the gradient by up to a quarter, or by 0.04 × 10²¹ V/m² where it is small.", "At C the asymmetry comes out as 0.00. Only Vzz is given as a value, and it shows only that the gradient is near zero, since in a metal so small a one may be mostly the k-mesh's noise."]}, "run_times": {"this_property": ["r²SCAN single point with electric field gradients (8 atoms, 4,732 k-points): 17 s on 16 vCPUs (AMD EPYC).", "r²SCAN single point with electric field gradients (8 atoms, 2,000 k-points): 27 s on 4 vCPUs (AMD EPYC).", "r²SCAN single point (8 atoms, 1,024 k-points): 25 s on 4 vCPUs (AMD EPYC).", "Together these used 8.0 vCPU-minutes."]}}